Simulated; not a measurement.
{"formula": "Pt4ZnAl3", "space_group": "I4/mmm", "property": "Bader charges", "method": {"name": "r²SCAN, with Bader's analysis of the density", "program": "our DFT code", "known_error": "In our tests on over 100 crystals, our DFT code's and VASP's mean charges of an element differed by 0.01 e in the median, and by about 0.3 e at most, in perchlorates, where our DFT code's match a calculation with all the electrons."}, "notes": ["Sites are numbered by element in the order of the structure's list, and are given only where an element's atoms differ by 0.05 e or more.", "A Bader charge is not an oxidation state: in a salt it's usually smaller, and in an alloy it also counts how the atoms share the space.", "Our own script averages the atoms' charges, and gives any maximum of the density on a bond between two like atoms of a non-metal or metalloid to those atoms.", "Electrons between the atoms, as in an electride, count as an atom's unless the density has a maximum there.", "The values leave out spin–orbit coupling."], "structure": {"cell": {"a": 4.004, "c": 14.262}, "sites": [["Pt", "8g", 0, 0.5, 0.1282], ["Zn", "2a", 0, 0, 0], ["Al", "2b", 0, 0, 0.5], ["Al", "4e", 0, 0, 0.2484]], "relaxed_in": "r²SCAN", "starting_structure": "a calculated one from the Alexandria database"}, "values": {"mean_charges_e": {"Pt": -1.74, "Zn": 0.56, "Al": 2.13}, "charges_of_unlike_sites_e": {"Al1": 2.03, "Al2": 2.18}, "mean_basin_volumes_Å3": {"Pt": 22.1, "Zn": 10.7, "Al": 5.1}}, "ground_state": {"method": "r²SCAN", "program": "our DFT code", "energy_above_hull_meV_per_atom": 80, "magnetic_order": "none"}, "run_times": {"this_property": ["Our DFT code, r²SCAN single point with Bader charges (8 atoms, 800 k-points): 20 s on 4 vCPUs (AMD EPYC)."]}}